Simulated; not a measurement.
{"formula": "SrVRuAs2", "space_group": "I-4m2", "property": "magnetocrystalline anisotropy and orbital moments", "method": {"name": "r²SCAN with spin–orbit coupling, in the projected form, by second variation, summed by tetrahedra", "program": "dft", "known_error": "On 20 ferromagnetic metals in our tests, given their measured structures and orders, it had the measured easy direction for 16 and the anisotropy constant within a factor of two for 10, but another order can reverse its sign. r²SCAN has no unique form for spins that can tilt. On 60 random magnets with small cells, in the DFT code but with smearing, older PAW data and coarser k-meshes, the spin–orbit part in its multicollinear form, which we trust less, differed from the projected form's by a median of 21%, and had the other sign for 6. In the projected form, second variation came within 10% of self-consistent runs for 56 of the 58 of those that had both."}, "notes": ["In the calculated order, spins are opposed in half of the V–V pairs at 3.96 Å and in all at 5.60 Å. The real crystal's pattern can be another.", "The anisotropy is for 0 K, and includes the dipolar energy. We haven't tested the orbital moments against measurements.", "The remaining notes are on the crystal's structure and ground state.", "r²SCAN can give a metal moments that are too large, or that the real one lacks, and can choose the wrong order."], "caution": "The crystal's structure or ground state is in some doubt; see the notes after the results.", "structure": {"cell": {"a": 3.957, "c": 12.962}, "sites": [["Sr", "2a", 0, 0, 0], ["V", "2c", 0, 0.5, 0.25], ["Ru", "2d", 0, 0.5, 0.75], ["As", "4e", 0, 0, 0.365]], "relaxed_in": "r²SCAN", "starting_structure": "a calculated one from the Alexandria database"}, "values": {"anisotropy_constant_MJ_per_m3": -0.21, "anisotropy_energy_meV_per_magnetic_atom": -0.13, "easy_plane_at_right_angles_to": "[0.38 0 1]", "direction_is_clear_of_the_k_point_error": true, "orbital_moments_μB": {"spins along [0.38 0 1]": {"V": 0.019, "As": 0.002}, "spins along [1 0 −0.04]": {"V": -0.012, "As": 0.002}}}, "ground_state": {"method": "r²SCAN", "program": "dft", "energy_above_hull_meV_per_atom": 57, "magnetic_order": "antiferromagnetic"}, "notes_on_the_results": {"notes": ["Spin–orbit coupling is added to the collinear state by second variation. In r²SCAN the spin moments within atomic spheres are V ±1.36; As ±0.05 and 0.00 μB.", "The spins lie in the plane at right angles to [0.38 0 1]. Along [0.38 0 1] they cost 0.133 meV per magnetic atom more, so K = −0.210 MJ/m³, to within about 0.033 from the k-points and how they are summed. The order has less symmetry than the crystal, and this is for the domain whose spins are reversed by the shortest step along a and kept by that along b.", "In meV per magnetic atom, the energy along [1 0 −0.04] less that along [0.38 0 1] is made of −0.118 from spin–orbit coupling in second variation with smearing, −0.021 from removing the smearing and +0.006 from the dipolar fields between the atoms (without a sample's shape). Half the change in each element's spin–orbit energy is Sr +0.006, V −0.051, Ru −0.037, As −0.038. That splits what two elements cause together equally between them, and would add up to the first part if second order were exact.", "Orbital moments are means over a site's atoms, projected on orthogonalised (Löwdin) atomic orbitals, in second variation, and positive where parallel to the atom's spin.", "The dipolar part is summed over the spin density of the run without spin–orbit coupling. It leaves out each atom's field on itself, taking an atom to be all the points that lie nearest to it. With touching spheres as the atoms, it would be +0.008 meV per magnetic atom, in place of +0.006.", "In its projected form, r²SCAN sees the spin density only along the direction that is being tested, so a tilt of the spins away from that direction has no exchange field.", "The finest k-mesh has 1,800 points. The directions' energies are summed on it by tetrahedra, which have no smearing but converge more slowly with the k-mesh. The density, the spin and orbital moments and the elements' shares have a Gaussian smearing of 0.1 eV. The PAW data and the cutoff, of 495 eV, are the defaults of the DFT code.", "The remaining notes are on the crystal's structure and ground state.", "In its magnetic order, a distortion strains the crystal by up to 0.8%, which is averaged out in the structure that is given."]}, "run_times": {"this_property": ["r²SCAN single point (10 atoms, 225 k-points, spin-polarised): 1.8 min on 8 vCPUs (Intel Xeon).", "NumPy and SciPy, dipolar sum over the spin density: 10 s on 8 vCPUs (Intel Xeon).", "r²SCAN single point with force-theorem magnetic anisotropy, continued from the converged state (10 atoms, 225 k-points, 1,800-point k-mesh for the non-self-consistent bands, spin-polarised): 9.7 min on 8 vCPUs (Intel Xeon).", "Together these used 93 vCPU-minutes."]}}